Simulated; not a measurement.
{"step": "CH3NH* → CH3N* + H*", "face": "Mo(110)", "about": "Part of a network of reactions for the thermal atomic layer deposition of Mo on itself. The slab was cut from the crystal at rev-vdW-DF2's lattice (a = 3.149 Å), and is 6.7 Å thick, with its lowest 50% of atoms held. In rev-vdW-DF2's tests of this slab with Cl, CO and an adatom, a finer k-mesh than the energies' moved an energy of adsorption by up to 0.03 eV (1.5%), a wider cell (where the site was the same) by 0.02 eV (0.8%), and more held layers by 0.02 eV (0.9%), where the percentages are of those energies' mean size. ", "method": "Plane-wave PAW DFT in our DFT code. rev-vdW-DF2 made the structures and vibrations, from starts that learned potentials proposed, and r²SCAN+rVV10, optB88-vdW and RPBE are single points on those structures. optB88-vdW is close kin to rev-vdW-DF2, so their agreement shows little, and RPBE has no dispersion, so it binds large fragments too weakly. A star marks what is adsorbed. Each fragment is alone in its cell on a clean face, where a film that grows is crowded and rough. Energies are electronic, with no zero-point energy unless they say so. The slab is Mo64, with its lowest 32 atoms held, in a cell of 1.12 nm² by 22.5 Å, with a dipole correction. Its k-mesh is 2×2 shifted for structures and 3×3 for energies, which are extrapolated from a Gaussian smearing of 0.2 eV. Each energy had a search for lower electronic states. rev-vdW-DF2's also tested for a magnet, and the other methods have spin only where it found one. Wavenumbers are with the slab held still, so by the reduced mass the stretch of a bond to one of its atoms is too low, by up to about half where that atom is much the lighter. Reactants and products are each at their lowest found, and apart, from runs that aren't among those timed here. Atoms count as bonded within 1.22 times the sum of their covalent radii plus 0.1 Å, and hollows of different stacking aren't told apart.", "search": "The learned potential PET-MAD began 18 scans and 40 guesses with the bonds half made, and refined the lowest, which it also tried at 24 other places. DFT tried 2 of the lowest paths, and a lower one may exist. Moves between sites and conformers are taken to be faster than the step. One calculator jumped between all these structures, which is the likely cause of any warning on its trajectory's energy.", "known_errors": ["Against 15 barriers of small molecules on Ru, Rh, Ir and NiAl, derived from measurements (three are those of functionals that match molecular beams, one of them RPBE), the mean absolute error was 0.41 eV (46% of the mean size) in rev-vdW-DF2, 0.50 (55%) in r²SCAN+rVV10, 0.35 (39%) in optB88-vdW and 0.16 (18%) in RPBE. On average rev-vdW-DF2 put the 7 from the gas 0.56 eV (77%) too low, the 5 splittings on the surface 0.29 eV (31%) too low and the 3 recombinations 0.28 eV (22%) too high. In rev-vdW-DF2, 29 differences between them of over 0.2 eV (0.87 on average) were 58% off, and 86% had the right sign. So rev-vdW-DF2 missed our pass mark (0.2 eV and 25%, with differences under 50% off and 85% right in sign). RPBE met it. Trends between faces are barely tested. No measured case had a halogen, a precursor or a large ligand, or was on Mo or a silicide.", "A random 162 steps were searched again on PET-MAD alone, about three times as hard and from another seed. In rev-vdW-DF2 its top was over 0.1 eV lower (about 14% of a typical barrier) in 24, and that much higher in 11. Only 10 of the lower ones were converged saddles that lead to the products, and those were at most 0.5 eV lower.", "As a test of the program alone, VASP made r²SCAN+rVV10 single points on the same structures for 1099 steps of smaller fragments without spin. Its barriers differed from our DFT code's by a mean 0.004 eV (0.6% of their mean size), and by at most 0.03."], "outcome": "The top is a saddle that was converged on DFT's forces, with a negative curvature along its mode. DFT relaxations from its two sides gave the structures before and after it. Those could stop at 0.05 eV/Å, so either may be a shelf and no true minimum.", "top_above_the_reactants_eV": {"rev-vdW-DF2": 0.37, "r²SCAN+rVV10": 0.37, "optB88-vdW": 0.44, "RPBE": 0.43, "range": "0.07 eV, 17% of their mean size (0.07 eV without RPBE)"}, "reaction_energy_eV": {"rev-vdW-DF2": -1.03, "r²SCAN+rVV10": -1.12, "optB88-vdW": -1.01, "RPBE": -0.96, "range": "0.16 eV, 16% of their mean size (0.11 eV without RPBE)", "signs": "agree"}, "rates": {"about": "By transition-state theory, at kT/h over the highest in free energy of the top and the two sides, with no tunnelling, diffusion or count of equivalent paths. Where two fragments meet, a constant is per site, and is to be multiplied by both coverages. The adsorbate's atoms vibrate harmonically on a rigid slab, with imaginary modes and those under 50 cm⁻¹ raised to that, which understates the entropy of what is loosely bound.", "°C": [200, 300, 400], "forward": {"rev-vdW-DF2_zero_point_change_to_the_top_eV": -0.18, "rev-vdW-DF2_prefactor_over_the_top_at_300_°C_per_s": "9.1e+12", "log10_rate_constant_per_s": {"rev-vdW-DF2": [10.8, 11.3, 11.6], "r²SCAN+rVV10": [10.9, 11.3, 11.6], "optB88-vdW": [10.1, 10.6, 11.0], "RPBE": [10.2, 10.7, 11.1], "range": [0.8, 0.7, 0.6], "range_without_RPBE": [0.8, 0.7, 0.6]}}, "backward": {"rev-vdW-DF2_zero_point_change_to_the_top_eV": -0.03, "rev-vdW-DF2_prefactor_over_the_top_at_300_°C_per_s": "6.6e+12", "log10_rate_constant_per_s": {"rev-vdW-DF2": [-1.8, 0.8, 2.6], "r²SCAN+rVV10": [-2.7, 0.0, 2.0], "optB88-vdW": [-2.4, 0.3, 2.2], "RPBE": [-1.7, 0.9, 2.7], "range": [1.0, 0.9, 0.7], "range_without_RPBE": [0.9, 0.8, 0.6]}}}, "in_rev-vdW-DF2": {"apart": {"CH3NH*": "N to 2 Mo", "CH3N*": "N to 3 Mo", "H*": "H to 3 Mo"}, "along_the_path": {"before": {"eV_against_the_top_on_the_structures_mesh": -0.05, "parting_N5–H6_Å": 1.07, "bonded": "N to 3 Mo"}, "top": {"eV_against_the_top_on_the_structures_mesh": 0.0, "parting_N5–H6_Å": 1.24, "bonded": "N to 3 Mo; H to 2 Mo"}, "after": {"eV_against_the_top_on_the_structures_mesh": -1.38, "parting_N5–H6_Å": 2.79, "bonded": "N to 3 Mo; H to 3 Mo"}}, "at_the_top": {"bonds_to_the_slab_Å": {"N5–Mo(s)": [2.09, 2.25, 2.25], "H6–Mo(s)": [2.05, 2.06]}, "own_bonds_Å": {"C1–H2": 1.1, "C1–H3": 1.1, "C1–H4": 1.1, "C1–N5": 1.47, "N5–H6": 1.24}, "bader_charge_e": -0.74, "bader_charges_e": {"C1": 0.32, "H2": 0.02, "H3": 0.02, "H4": 0.02, "N5": -1.19, "H6": 0.07}, "work_function_eV": {"clean": 4.84, "with_it": 4.48}, "d_band_centre_of_the_bonded_atoms_when_clean_eV": -0.21, "largest_move_of_a_slab_atom_Å": 0.1, "wavenumbers_cm-1": "765i 102 116 158 287 319 530 694 1024 1082 1087 1316 1390 1422 1433 2917 2984 2994", "structure_Å": "C1 0.00 0.00 2.91; H2 -0.05 -1.06 3.21; H3 -0.80 0.56 3.44; H4 0.98 0.41 3.22; N5 -0.17 0.12 1.46; H6 -1.16 0.83 1.28; Mo(s) 0.12 1.85 0.06; Mo(s) 1.08 -0.76 0.04; Mo(s) -1.70 -0.73 0.06"}}, "run_times": ["a search for a fragment's poses with the learned potential PET-MAD (70 atoms): 125 s on 16 vCPUs (AMD EPYC).", "a search for a step's saddles with the learned potential PET-MAD (70 atoms): 193 s on 16 vCPUs (AMD EPYC).", "rev-vdW-DF2 search for a saddle and its ends in our DFT code, with the learned potential PET-MAD choosing the steps (70 atoms): 417 s on 16 vCPUs (AMD EPYC).", "rev-vdW-DF2 relaxation of a slab in our DFT code (64 atoms): 29 s on 16 vCPUs (AMD EPYC).", "rev-vdW-DF2 single point on a slab in our DFT code, with a search for lower electronic states, 3 runs (64 to 70 atoms): 19 to 242 s each on 16 vCPUs (AMD EPYC).", "r²SCAN+rVV10 single point on a slab in our DFT code, with a search for lower electronic states, 2 runs (64 to 70 atoms): 114 to 123 s each on 16 vCPUs (AMD EPYC).", "optB88-vdW single point on a slab in our DFT code, with a search for lower electronic states, 2 runs (64 to 70 atoms): 37 to 39 s each on 16 vCPUs (AMD EPYC).", "RPBE single point on a slab in our DFT code, with a search for lower electronic states, 2 runs (64 to 70 atoms): 32 to 34 s each on 16 vCPUs (AMD EPYC).", "rev-vdW-DF2 force constants of an adsorbate by finite differences in our DFT code (70 atoms): 465 s on 16 vCPUs (AMD EPYC)."]}